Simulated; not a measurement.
{"material": "Ca₅Au₂ on Si(001)", "family": "metallic compounds on silicon and germanium", "design": {"semiconductor": "Si", "face": "(001)", "contact": "Ca5Au2"}, "name": "Ca₅Au₂ on Si(001)", "semiconductor": "Si", "semiconductor_face": "(001)", "contact": "Ca5Au2", "contact_structure": "relaxed from COD 1510371", "contact_space_group": "C2/c", "spin": "none, so any magnetic order is left out", "terminating_element": null, "segregated_element": null, "method": "Periodic cells of alternating semiconductor and contact, each with two interfaces and its own orientation of the contact, which takes the strain. The learned potential PET-MAD chose each cell's endings and arrangement. Our DFT code then relaxed all but the semiconductor's middle in r²SCAN (PAW, 480 eV). A barrier joins r²SCAN's Fermi level to the bulk's HSE06 band edges through the electrostatic potential in that middle, with spin–orbit coupling in the valence edge. It and the interface energy are means of the cell's two interfaces. The interface energy is against the bulk semiconductor and the strained contact, whose strain energy is the learned potential's, at the chemical potentials given, which are in the middle of any range that is left free, and against the pure element for any added atoms. That with no reservoir has each cell at the potentials that favour it least, of those that the two crystals allow. A relaxation has settled once its forces are under 0.12 eV/Å and the next step promises under 0.03 eV, or once they are under 0.35 eV/Å and two steps have gained under 0.03 eV.", "check_against_measurements": {"summary": "This method failed its comparison with measurements on such contacts. Against published barriers of 12 compound contacts on Si and Ge, half of them sputtered nitrides and most with one reading, it was 0.30 eV off (root mean square). The difference between two contacts was 0.36 eV off, which is worse than the 0.26 eV of predicting none, and had the right sign in only 7 of 18 pairs that differ by 0.2 eV or more. Three of the nitrides, including the worst miss, had an amorphous layer at the interface, which the calculation lacks, but it fails without them too. SiGe and interface energies are unchecked. So these values are this method's, and aren't known to be a real contact's.", "properties": {}}, "notes": ["every interface is clean and at 0 K; the search lets the outer 3 to 4 Å of each crystal mix, which for a reactive metal can take up most or all of the contact, as that may be only 11 Å thick", "the search is short and can miss the lowest arrangement, and the barriers have no image lowering or band bending", "the k-mesh is shifted to leave out the zone's centre, so states at a band's very edge aren't sampled; a negative barrier means that the Fermi level lies in the band, and its size is rough", "VASP supplied the band edges' small steps from the k-mesh to the true extrema, and the spin–orbit shift"], "caution": "Some of these results are doubtful; see the notes after them.", "electron_barrier_eV": 0.27, "hole_barrier_eV": 0.84, "hse06_band_gap_eV": 1.12, "interface_energy_J_per_m2": -0.05, "interface_energy_with_no_reservoir_J_per_m2": 0.1, "values_are": "means over the cells", "cells_without_a_result": 0, "barrier_standard_error_eV": 0.14, "barrier_standard_error_is": "from the 0.14 eV by which such a contact's cells usually scatter", "chemical_potentials_against_the_elements_eV": {"Si": 0.0, "Ca": -0.4, "Au": -1.0}, "cells": [{"contact_face": "(11-1)", "contact_strains_percent": [6.2, -5.4], "area_angstrom2": 88.8, "formula": "Au12Ca34Si108", "electron_barrier_eV": 0.27, "hole_barrier_eV": 0.84, "interface_energy_J_per_m2": -0.05, "k_mesh": [4, 4, 1], "largest_force_eV_per_angstrom": 0.018, "relaxation_settled": true, "thickest_mixed_layer_angstrom": 0.0, "contact_atoms": 46, "contact_atoms_over_3.6_angstrom_from_the_semiconductors": 28, "structure_from_the_learned_potential": {"lattice_angstrom": [[3.846, 7.693, 0.0], [-7.693, 7.693, 0.0], [3.664, -2.251, 40.166]], "species": ["Ca", "Ca", "Ca", "Au", "Au", "Ca", "Ca", "Ca", "Ca", "Ca", "Si", "Si", "Si", "Si", "Si", "Si", "Si", "Si", "Si", "Si", "Si", "Si", "Si", "Si", "Si", "Si", "Si", "Si", "Si", "Si", "Si", "Si", "Si", "Si", "Si", "Si", "Si", "Si", "Si", "Si", "Si", "Si", "Si", "Si", "Si", "Si", "Si", "Si", "Si", "Si", "Si", "Si", "Si", "Si", "Si", "Si", "Si", "Si", "Si", "Si", "Si", "Si", "Si", "Si", "Si", "Si", "Si", "Si", "Si", "Si", "Si", "Si", "Si", "Si", "Si", "Si", "Si", "Si", "Si", "Si", "Si", "Si", "Si", "Si", "Si", "Si", "Si", "Si", "Si", "Si", "Si", "Si", "Si", "Si", "Si", "Si", "Si", "Si", "Si", "Si", "Si", "Si", "Si", "Si", "Si", "Si", "Si", "Si", "Si", "Si", "Si", "Si", "Si", "Si", "Si", "Si", "Si", "Si", "Ca", "Ca", "Ca", "Ca", "Ca", "Au", "Au", "Ca", "Ca", "Ca", "Ca", "Au", "Au", "Ca", "Ca", "Ca", "Ca", "Ca", "Ca", "Au", "Au", "Ca", "Ca", "Ca", "Ca", "Au", "Au", "Ca", "Ca", "Ca", "Ca", "Ca", "Ca", "Au", "Au", "Ca"], "cartesian_positions_angstrom": [[-2.944, 14.588, -15.334], [-3.442, 4.596, -14.916], [-0.96, 6.858, -14.377], [-0.269, 3.895, -14.172], [-3.943, 7.504, -14.0], [-2.105, 10.084, -13.427], [1.764, 9.215, -13.295], [-5.865, 9.65, -12.756], [1.692, 5.687, -12.497], [-5.542, 5.825, -12.225], [3.736, 7.66, -11.7], [-3.838, 11.571, -11.647], [-0.755, 3.883, -11.628], [-3.289, 3.838, -11.609], [-3.07, 7.673, -11.583], [-0.543, 7.747, -11.527], [-0.119, 1.907, -10.289], [-3.732, 9.633, -10.27], [-3.876, 13.477, -10.203], [0.004, 9.657, -10.197], [-0.178, 5.777, -10.192], [-3.62, 5.759, -10.156], [-5.772, 9.612, -8.999], [-5.716, 5.796, -8.908], [1.86, 5.753, -8.897], [1.904, 9.557, -8.813], [-1.901, 9.693, -8.809], [-1.892, 5.766, -8.634], [-5.771, 11.506, -7.557], [-5.771, 7.727, -7.555], [1.907, 7.647, -7.477], [-1.91, 11.599, -7.478], [-1.916, 7.765, -7.428], [-1.917, 3.778, -7.42], [3.857, 7.682, -6.144], [0.032, 3.829, -6.123], [0.008, 7.696, -6.097], [-0.005, 11.54, -6.1], [-3.872, 7.71, -6.129], [-3.858, 11.549, -6.146], [0.0, 1.923, -4.76], [0.0, 5.77, -4.76], [0.0, 9.616, -4.76], [-3.846, 5.77, -4.76], [-3.846, 9.616, -4.76], [-3.846, 13.462, -4.76], [-1.923, 13.462, -3.4], [-5.77, 9.616, -3.4], [1.923, 5.77, -3.4], [1.923, 9.616, -3.4], [-1.923, 5.77, -3.4], [-1.923, 9.616, -3.4], [-5.77, 7.693, -2.04], [-5.77, 11.539, -2.04], [1.923, 7.693, -2.04], [-1.923, 3.846, -2.04], [-1.923, 7.693, -2.04], [-1.923, 11.539, -2.04], [0.0, 11.539, -0.68], [-3.846, 7.693, -0.68], [-3.846, 11.539, -0.68], [3.846, 7.693, -0.68], [0.0, 3.846, -0.68], [0.0, 7.693, -0.68], [-3.846, 5.77, 0.68], [-3.846, 9.616, 0.68], [-3.846, 13.462, 0.68], [0.0, 1.923, 0.68], [0.0, 5.77, 0.68], [0.0, 9.616, 0.68], [1.923, 9.616, 2.04], [-1.923, 5.77, 2.04], [-1.923, 9.616, 2.04], [-1.923, 13.462, 2.04], [-5.77, 9.616, 2.04], [1.923, 5.77, 2.04], [-1.923, 3.846, 3.4], [-1.923, 7.693, 3.4], [-1.923, 11.539, 3.4], [-5.77, 7.693, 3.4], [-5.77, 11.539, 3.4], [1.923, 7.693, 3.4], [3.846, 7.693, 4.76], [0.0, 3.846, 4.76], [0.0, 7.693, 4.76], [0.0, 11.539, 4.76], [-3.846, 7.693, 4.76], [-3.846, 11.539, 4.76], [0.025, 1.906, 6.13], [0.006, 5.769, 6.102], [-0.007, 9.613, 6.097], [-3.879, 5.787, 6.123], [-3.858, 9.627, 6.144], [-3.836, 13.452, 6.147], [-1.93, 5.837, 7.42], [1.916, 9.542, 7.429], [1.91, 5.708, 7.48], [-1.908, 9.66, 7.476], [-5.77, 9.579, 7.556], [-5.768, 5.802, 7.558], [-1.956, 3.849, 8.633], [1.899, 7.615, 8.811], [-1.905, 7.752, 8.813], [-1.858, 11.552, 8.896], [1.868, 3.815, 8.909], [-5.764, 7.695, 9.0], [-0.226, 3.852, 10.157], [-3.67, 3.837, 10.194], [-0.007, 7.648, 10.199], [-3.814, 11.522, 10.203], [3.735, 7.672, 10.269], [-3.727, 7.708, 10.292], [0.546, 9.555, 11.525], [-0.773, 1.938, 11.582], [-0.559, 5.77, 11.61], [-3.092, 5.728, 11.626], [-3.849, 13.427, 11.644], [-3.735, 9.645, 11.703], [1.701, 3.79, 12.218], [-1.693, 11.617, 12.508], [-5.672, 7.653, 12.761], [-1.756, 8.088, 13.291], [2.122, 7.223, 13.432], [0.107, 2.107, 13.995], [-3.57, 5.717, 14.171], [0.976, 10.452, 14.369], [-0.387, 5.015, 14.918], [-4.721, 10.412, 15.316], [-2.158, 12.9, 15.946], [-1.582, 9.851, 15.924], [2.357, 5.7, 16.272], [0.066, 0.801, 16.551], [-3.267, 7.298, 16.718], [0.388, 7.802, 17.293], [-3.018, 3.681, 17.904], [0.672, 4.081, 18.416], [-2.685, 10.514, 18.656], [-5.068, 5.762, 18.789], [-1.033, 1.596, 19.196], [-4.348, 13.906, 19.21], [-5.582, 8.547, 19.88], [-2.263, 6.507, 20.288], [0.349, 8.84, 20.953], [0.889, 5.761, 20.973], [-2.774, 9.288, 21.379], [-1.311, 12.228, 21.513], [-0.826, 3.283, 21.747], [-4.827, 11.372, 22.256], [3.302, 7.253, 22.868], [-4.585, 7.759, 23.449], [-0.216, 6.563, 23.613], [1.334, 9.36, 23.887], [-2.424, 12.894, 24.235], [-1.845, 9.844, 24.23]]}, "structure_relaxed_in_r2scan": {"lattice_angstrom": [[3.846, 7.693, 0.0], [-7.693, 7.693, 0.0], [3.71, -2.266, 40.172]], "species": ["Ca", "Ca", "Ca", "Au", "Au", "Ca", "Ca", "Ca", "Ca", "Ca", "Si", "Si", "Si", "Si", "Si", "Si", "Si", "Si", "Si", "Si", "Si", "Si", "Si", "Si", "Si", "Si", "Si", "Si", "Si", "Si", "Si", "Si", "Si", "Si", "Si", "Si", "Si", "Si", "Si", "Si", "Si", "Si", "Si", "Si", "Si", "Si", "Si", "Si", "Si", "Si", "Si", "Si", "Si", "Si", "Si", "Si", "Si", "Si", "Si", "Si", "Si", "Si", "Si", "Si", "Si", "Si", "Si", "Si", "Si", "Si", "Si", "Si", "Si", "Si", "Si", "Si", "Si", "Si", "Si", "Si", "Si", "Si", "Si", "Si", "Si", "Si", "Si", "Si", "Si", "Si", "Si", "Si", "Si", "Si", "Si", "Si", "Si", "Si", "Si", "Si", "Si", "Si", "Si", "Si", "Si", "Si", "Si", "Si", "Si", "Si", "Si", "Si", "Si", "Si", "Si", "Si", "Si", "Si", "Ca", "Ca", "Ca", "Ca", "Ca", "Au", "Au", "Ca", "Ca", "Ca", "Ca", "Au", "Au", "Ca", "Ca", "Ca", "Ca", "Ca", "Ca", "Au", "Au", "Ca", "Ca", "Ca", "Ca", "Au", "Au", "Ca", "Ca", "Ca", "Ca", "Ca", "Ca", "Au", "Au", "Ca"], "cartesian_positions_angstrom": [[-2.96, 14.596, -15.307], [-3.426, 4.588, -14.893], [-0.96, 6.881, -14.394], [-0.274, 3.916, -14.194], [-3.97, 7.513, -14.014], [-2.119, 10.089, -13.416], [1.764, 9.2, -13.288], [-5.869, 9.654, -12.788], [1.685, 5.675, -12.484], [-5.538, 5.828, -12.213], [3.73, 7.654, -11.685], [-3.843, 11.572, -11.624], [-0.754, 3.873, -11.629], [-3.271, 3.84, -11.595], [-3.063, 7.667, -11.583], [-0.563, 7.731, -11.509], [-0.114, 1.903, -10.295], [-3.73, 9.626, -10.274], [-3.876, 13.476, -10.195], [0.009, 9.648, -10.205], [-0.185, 5.759, -10.177], [-3.611, 5.764, -10.146], [-5.77, 9.606, -8.998], [-5.713, 5.789, -8.904], [1.862, 5.753, -8.889], [1.907, 9.557, -8.822], [-1.896, 9.685, -8.819], [-1.891, 5.763, -8.623], [-5.769, 11.502, -7.558], [-5.769, 7.721, -7.554], [1.906, 7.65, -7.477], [-1.908, 11.59, -7.48], [-1.917, 7.766, -7.428], [-1.915, 3.772, -7.419], [3.857, 7.682, -6.145], [0.034, 3.828, -6.122], [0.006, 7.697, -6.097], [-0.004, 11.538, -6.1], [-3.871, 7.709, -6.128], [-3.857, 11.55, -6.146], [0.0, 1.923, -4.76], [0.0, 5.77, -4.76], [0.0, 9.616, -4.76], [-3.846, 5.77, -4.76], [-3.846, 9.616, -4.76], [-3.846, 13.462, -4.76], [-1.923, 13.462, -3.4], [-5.77, 9.616, -3.4], [1.923, 5.77, -3.4], [1.923, 9.616, -3.4], [-1.923, 5.77, -3.4], [-1.923, 9.616, -3.4], [-5.77, 7.693, -2.04], [-5.77, 11.539, -2.04], [1.923, 7.693, -2.04], [-1.923, 3.846, -2.04], [-1.923, 7.693, -2.04], [-1.923, 11.539, -2.04], [0.0, 11.539, -0.68], [-3.846, 7.693, -0.68], [-3.846, 11.539, -0.68], [3.846, 7.693, -0.68], [0.0, 3.846, -0.68], [0.0, 7.693, -0.68], [-3.846, 5.77, 0.68], [-3.846, 9.616, 0.68], [-3.846, 13.462, 0.68], [0.0, 1.923, 0.68], [0.0, 5.77, 0.68], [0.0, 9.616, 0.68], [1.923, 9.616, 2.04], [-1.923, 5.77, 2.04], [-1.923, 9.616, 2.04], [-1.923, 13.462, 2.04], [-5.77, 9.616, 2.04], [1.923, 5.77, 2.04], [-1.923, 3.846, 3.4], [-1.923, 7.693, 3.4], [-1.923, 11.539, 3.4], [-5.77, 7.693, 3.4], [-5.77, 11.539, 3.4], [1.923, 7.693, 3.4], [3.846, 7.693, 4.76], [0.0, 3.846, 4.76], [0.0, 7.693, 4.76], [0.0, 11.539, 4.76], [-3.846, 7.693, 4.76], [-3.846, 11.539, 4.76], [0.024, 1.907, 6.127], [0.004, 5.771, 6.1], [-0.007, 9.611, 6.097], [-3.882, 5.788, 6.121], [-3.858, 9.627, 6.145], [-3.836, 13.452, 6.146], [-1.932, 5.844, 7.418], [1.917, 9.542, 7.428], [1.908, 5.718, 7.479], [-1.906, 9.657, 7.476], [-5.771, 9.587, 7.553], [-5.77, 5.807, 7.558], [-1.957, 3.852, 8.622], [1.895, 7.622, 8.819], [-1.906, 7.75, 8.82], [-1.862, 11.555, 8.887], [1.866, 3.826, 8.904], [-5.769, 7.703, 8.997], [-0.237, 3.851, 10.144], [-3.663, 3.856, 10.177], [-0.01, 7.66, 10.204], [-3.816, 11.525, 10.193], [3.73, 7.68, 10.273], [-3.732, 7.712, 10.293], [0.562, 9.576, 11.508], [-0.784, 1.948, 11.582], [-0.576, 5.774, 11.594], [-3.093, 5.741, 11.629], [-3.847, 13.428, 11.623], [-3.729, 9.655, 11.684], [1.691, 3.786, 12.208], [-1.685, 11.631, 12.488], [-5.668, 7.654, 12.782], [-1.763, 8.107, 13.285], [2.124, 7.217, 13.419], [0.124, 2.102, 14.01], [-3.574, 5.699, 14.194], [0.96, 10.426, 14.392], [-0.422, 5.027, 14.889], [-4.736, 10.408, 15.299], [-2.176, 12.901, 15.953], [-1.599, 9.834, 15.916], [2.347, 5.706, 16.247], [0.05, 0.806, 16.564], [-3.284, 7.307, 16.716], [0.381, 7.805, 17.291], [-3.038, 3.694, 17.903], [0.689, 4.067, 18.414], [-2.703, 10.515, 18.648], [-5.074, 5.77, 18.806], [-1.038, 1.624, 19.208], [-4.35, 13.91, 19.233], [-5.585, 8.544, 19.884], [-2.257, 6.508, 20.286], [0.354, 8.835, 20.936], [0.889, 5.735, 20.962], [-2.769, 9.283, 21.361], [-1.294, 12.23, 21.517], [-0.839, 3.292, 21.756], [-4.807, 11.358, 22.262], [3.318, 7.246, 22.877], [-4.554, 7.743, 23.452], [-0.194, 6.554, 23.608], [1.352, 9.341, 23.926], [-2.392, 12.911, 24.248], [-1.82, 9.845, 24.214]]}}], "notes_on_the_results": {"notes": ["a negative interface energy may mean that the two crystals gain by reacting, or may come from where a free chemical potential was put in its range. The barrier is that of the arrangements found, and another search could give a different one", "the search could add or remove atoms at the chemical potentials given, as if from a reservoir, and the interface energy includes what that gained; had the two crystals been their only source, with pure elements left over, the same cells would give 0.10 J/m², or less if those elements reacted in turn"]}, "run_times": ["structure search with the learned potential PET-MAD (154 atoms): 729 s on 16 vCPUs (AMD EPYC).", "r²SCAN relaxation in our DFT code (154 atoms): 137 s on 16 vCPUs (AMD EPYC).", "r²SCAN single point in our DFT code (154 atoms): 513 s on 16 vCPUs (AMD EPYC)."]}